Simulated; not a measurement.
{"material": "amorphous SiO₂/largely crystalline HfO₂ with an oxide layer of 50% Dy and 50% Lu", "family": "dipole layers between amorphous silica and largely crystalline hafnia", "design": {"dopant": "Lu", "codopant": "Dy", "share": 50}, "added_cations_1e14_per_cm2": {"Dy": 3.63, "Lu": 3.63}, "method": "Learned potentials made this structure. NEP89 quenched the two films, and PET-MAD relaxed them, and then, with every mass set to 25 u, melted the middle of the stack at 5000 K, held it at 3200 K for 4.5 ps, cooled it to 1400 K in 9 ps and then to 100 K, and relaxed it. r²SCAN in our DFT code at 500 eV (PAW, Γ point, dipole correction) then relaxed it for up to 12 steps, towards 0.12 eV/Å. Atoms tagged 0 stayed where the potentials put them, and those tagged 2 moved as one body. The undoped stacks' and crystalline oxides' values were calculated beforehand in our DFT code, with the same PAW files. A threshold shift is the vacuum step of a blank, which is the same stack with a layer of HfO₂, less this stack's. The learned potential is poor for open 4f shells, so it melted Y in place of Dy, and only the DFT relaxation tells the two apart. There Dy is trivalent, with its 4f electrons held in the core, so their levels are left out of the gap.", "check_against_measurements": "This method missed its check: for six elements, differences between mean shifts were 0.32 V off, where 0.25 was allowed and predicting no change gives 0.44. That supports a large change's direction, and not its size. The other quantities are unchecked. Measured with Dy alone, in other stacks: about −0.25 V from a 1 nm cap, of which an unknown share reached the interface (Van Elshocht et al., Journal of Vacuum Science and Technology B 27, 209, 2009). No measured shift was compared for Lu.", "limits": "There is no silicon channel, gate metal or fixed charge, and the layer was put at the interface by hand. The potentials have no explicit long-range electrostatics. PET-MAD's energies favour large dipoles more than r²SCAN's do, so it probably exaggerates differences between layers. The slab's free faces can set its gap. The melt's height is fixed by an assumed volume for each oxide, which the added thickness mostly repeats.", "note": "This is one small glass. Its step scatters from glass to glass by 0.6 to 1.2 V, depending on the layer, so only the mean of many is a prediction. A state's shares are as our DFT code divides it among the atoms, and another division would give other shares.", "caution": "Some of these results are doubtful; see the notes after them.", "zero_of_the_shifts": "The blank only adds HfO₂ to HfO₂, which should shift nothing, yet its vacuum step lies 0.26 ± 0.05 V from that of the stack with no layer, for an unknown cause. So the zero of these shifts is unsure by about that much, and those from the blank were mostly more negative than the measured ones.", "threshold_shift_of_all_cells_V": {"mean": -0.386, "standard_error": 0.072, "cells": 128, "mean_from_the_stack_with_no_layer": -0.121}, "r2SCAN": {"vacuum_step_hafnia_less_silica_eV": -2.337, "slab_gap_eV": 3.438, "highest_filled_state_shares": {"O": 0.91, "Si": 0.02, "Hf": 0.0, "Lu": 0.05, "Dy": 0.02}, "lowest_empty_state_shares": {"O": 0.45, "Si": 0.0, "Hf": 0.54, "Lu": 0.0, "Dy": 0.01}, "threshold_shift_V": 0.479, "largest_force_left_eV_per_angstrom": 0.043, "dopants": {"Dy": {"effective_coordination_number": 5.25, "oxygen_bond_angstrom": 2.269, "share_of_its_oxygens_on_Si": 0.23, "share_of_its_oxygens_on_Hf": 0.68}, "Lu": {"effective_coordination_number": 5.27, "oxygen_bond_angstrom": 2.227, "share_of_its_oxygens_on_Si": 0.33, "share_of_its_oxygens_on_Hf": 0.5}}, "Si_O_Si_bridges": 43, "oxygens_on_one_Si": 10, "O_O_bonds": 0}, "structure_from_the_learned_potentials": {"cell_angstrom": [10.5, 10.5, 29.0], "elements": "O O Si O Si O O O O O Si Si O O O O O O O Si O O Si O O O O O Si O O O O Si O Si O Si O O Si O O O Si O O O Si O Si Si Si Si Si O O O O O O O O O Si Si Si Si O Si O Si Hf O O O Hf Hf O O O O O O Hf Hf O O O O O O O O O O O O O O O Hf Hf O O Hf Hf O O Hf Hf O O O Hf O O Hf Hf Hf O Hf O O O O O Hf O O Hf Hf O Hf O O O O Hf Hf O O Hf Hf O Lu O O O Dy O Dy Dy O Lu Lu O O Lu Dy O O O O", "tags": "00010011011110000011101100110101000001010110010010111111110011111000000011221221212122212111122122222211211112222122112211212112221121111212111211111111111111111111", "positions_angstrom": [[3.497, 2.172, 6.234], [4.709, 10.22, 8.561], [0.591, 2.062, 8.596], [7.606, 2.641, 9.401], [2.102, 1.363, 6.244], [1.678, 7.81, 5.136], [0.817, 2.011, 10.166], [4.403, 4.916, 12.719], [9.574, 1.588, 8.252], [8.483, 0.264, 10.444], [6.956, 4.086, 9.741], [9.294, 5.264, 11.362], [5.787, 3.805, 10.843], [1.025, 2.388, 5.578], [9.637, 4.157, 6.327], [4.038, 8.484, 5.788], [7.383, 0.137, 8.203], [5.687, 0.768, 6.394], [3.757, 5.841, 10.335], [5.578, 3.826, 12.447], [10.146, 6.146, 10.275], [10.448, 8.305, 8.869], [4.601, 1.036, 9.576], [7.883, 5.11, 10.56], [1.365, 6.654, 7.516], [8.922, 6.267, 7.947], [8.262, 8.071, 10.005], [2.339, 7.939, 9.784], [2.509, 8.99, 5.894], [2.089, 6.863, 15.432], [2.26, 10.498, 5.368], [3.255, 1.266, 10.426], [4.19, 7.248, 8.164], [8.236, 1.189, 9.071], [9.948, 6.637, 5.601], [6.011, 10.142, 7.535], [7.526, 5.428, 5.907], [3.843, 7.347, 9.764], [5.747, 3.474, 6.308], [10.125, 7.735, 15.056], [4.978, 2.168, 6.848], [9.238, 6.168, 12.72], [9.881, 3.834, 11.713], [4.911, 2.234, 8.491], [9.001, 5.64, 6.455], [4.899, 7.564, 13.408], [5.216, 6.1, 6.268], [1.629, 1.094, 7.792], [2.091, 2.155, 11.184], [0.963, 3.523, 7.955], [6.79, 4.72, 15.011], [9.383, 7.151, 9.249], [5.761, 0.974, 12.339], [3.139, 5.148, 11.658], [5.297, 8.624, 12.264], [6.819, 4.292, 13.379], [4.685, 7.088, 16.357], [2.576, 3.714, 11.222], [6.573, 4.87, 8.361], [2.074, 9.091, 7.446], [9.356, 9.155, 12.362], [5.786, 0.933, 10.697], [1.515, 1.703, 12.598], [7.172, 1.099, 13.122], [8.326, 9.265, 11.145], [6.244, 4.941, 6.754], [4.938, 7.596, 6.796], [1.471, 7.997, 8.442], [6.199, 8.6, 7.068], [1.042, 6.544, 5.917], [1.518, 5.007, 5.634], [0.704, 3.779, 6.353], [10.187, 4.908, 19.304], [6.2, 5.884, 18.259], [6.397, 6.47, 22.049], [9.897, 3.947, 21.859], [5.213, 1.015, 18.25], [8.146, 5.355, 22.341], [8.142, 9.234, 23.795], [8.183, 0.112, 20.229], [6.396, 3.946, 21.857], [9.285, 1.391, 15.246], [2.896, 6.47, 22.051], [2.274, 6.106, 12.611], [4.646, 5.356, 22.341], [1.145, 0.107, 22.327], [8.149, 6.795, 23.861], [9.777, 0.418, 18.168], [9.895, 1.227, 22.041], [1.21, 9.739, 19.93], [4.887, 0.086, 20.178], [1.139, 9.48, 16.868], [4.577, 4.917, 20.16], [4.644, 9.235, 23.799], [4.646, 6.794, 23.864], [5.188, 4.676, 15.393], [6.393, 9.198, 21.846], [4.644, 3.981, 23.81], [9.896, 6.472, 22.039], [4.644, 1.539, 23.856], [9.896, 9.201, 21.844], [6.397, 7.945, 23.432], [3.875, 6.203, 14.622], [3.388, 1.928, 18.827], [2.896, 9.196, 21.845], [6.509, 4.48, 19.649], [8.268, 1.595, 18.873], [0.923, 3.13, 19.352], [6.345, 2.528, 19.218], [1.145, 5.355, 22.34], [9.896, 7.943, 23.426], [1.147, 3.981, 23.812], [1.145, 1.539, 23.858], [1.512, 2.351, 16.592], [2.896, 7.944, 23.432], [2.895, 1.222, 22.04], [8.274, 5.242, 20.209], [4.206, 6.331, 18.094], [9.896, 2.688, 23.439], [6.396, 2.688, 23.437], [3.294, 4.512, 17.852], [9.432, 9.019, 19.384], [8.145, 3.981, 23.814], [5.56, 9.476, 17.956], [2.894, 3.946, 21.856], [0.096, 7.367, 19.523], [8.974, 3.396, 18.452], [4.644, 0.106, 22.325], [1.141, 6.794, 23.861], [6.395, 1.222, 22.043], [0.756, 7.45, 16.844], [2.771, 3.677, 19.721], [8.145, 1.539, 23.86], [2.031, 7.845, 20.068], [7.603, 3.495, 15.725], [0.003, 5.45, 17.411], [9.269, 8.33, 17.462], [1.144, 9.234, 23.798], [3.264, 3.233, 16.234], [8.146, 0.109, 22.326], [1.524, 5.455, 20.215], [4.23, 7.584, 19.81], [5.794, 8.818, 19.853], [2.896, 2.688, 23.435], [7.598, 8.152, 19.347], [7.098, 1.374, 15.269], [4.749, 1.774, 16.403], [6.942, 8.764, 12.055], [2.384, 7.358, 18.186], [1.481, 0.754, 18.204], [10.344, 3.902, 14.445], [0.63, 5.829, 13.968], [7.027, 7.816, 16.893], [7.661, 9.306, 15.355], [8.341, 7.835, 13.752], [9.67, 9.884, 15.991], [4.989, 2.35, 12.833], [2.701, 4.466, 14.865], [9.923, 3.298, 16.322], [9.99, 2.231, 13.068], [7.182, 0.949, 17.408], [4.899, 10.143, 12.754], [4.739, 8.243, 10.774], [7.386, 6.232, 15.236]]}, "structure_after_r2SCAN": {"cell_angstrom": [10.5, 10.5, 29.0], "elements": "O O Si O Si O O O O O Si Si O O O O O O O Si O O Si O O O O O Si O O O O Si O Si O Si O O Si O O O Si O O O Si O Si Si Si Si Si O O O O O O O O O Si Si Si Si O Si O Si Hf O O O Hf Hf O O O O O O Hf Hf O O O O O O O O O O O O O O O Hf Hf O O Hf Hf O O Hf Hf O O O Hf O O Hf Hf Hf O Hf O O O O O Hf O O Hf Hf O Hf O O O O Hf Hf O O Hf Hf O Lu O O O Dy O Dy Dy O Lu Lu O O Lu Dy O O O O", "tags": "00010011011110000011101100110101000001010110010010111111110011111000000011221221212122212111122122222211211112222122112211212112221121111212111211111111111111111111", "positions_angstrom": [[3.497, 2.172, 6.234], [4.709, 10.22, 8.561], [0.591, 2.062, 8.596], [7.611, 2.635, 9.378], [2.102, 1.363, 6.244], [1.678, 7.81, 5.136], [0.835, 1.934, 10.157], [4.462, 4.835, 12.608], [9.574, 1.588, 8.252], [8.527, 0.267, 10.442], [6.937, 4.06, 9.709], [9.299, 5.13, 11.236], [5.75, 3.699, 10.758], [1.025, 2.388, 5.578], [9.637, 4.157, 6.327], [4.038, 8.484, 5.788], [7.383, 0.137, 8.203], [5.687, 0.768, 6.394], [3.779, 5.766, 10.235], [5.6, 3.708, 12.359], [10.149, 6.063, 10.194], [10.448, 8.305, 8.869], [4.606, 1.025, 9.551], [7.823, 5.098, 10.556], [1.365, 6.654, 7.516], [8.922, 6.267, 7.947], [8.281, 8.052, 9.984], [2.332, 7.896, 9.789], [2.509, 8.99, 5.894], [2.169, 6.665, 15.248], [2.26, 10.498, 5.368], [3.282, 1.208, 10.435], [4.19, 7.248, 8.164], [8.236, 1.189, 9.071], [9.948, 6.637, 5.601], [6.011, 10.142, 7.535], [7.526, 5.428, 5.907], [3.832, 7.303, 9.741], [5.747, 3.474, 6.308], [10.217, 7.512, 14.826], [4.978, 2.168, 6.848], [9.326, 5.978, 12.617], [9.808, 3.652, 11.471], [4.911, 2.234, 8.491], [9.001, 5.64, 6.455], [4.997, 7.462, 13.313], [5.216, 6.1, 6.268], [1.629, 1.094, 7.792], [2.104, 2.073, 11.171], [0.963, 3.523, 7.955], [6.842, 4.525, 14.868], [9.4, 7.136, 9.229], [5.78, 0.889, 12.259], [3.187, 5.068, 11.555], [5.347, 8.556, 12.196], [6.881, 4.134, 13.238], [4.785, 6.89, 16.141], [2.577, 3.637, 11.194], [6.573, 4.87, 8.361], [2.074, 9.091, 7.446], [9.395, 9.111, 12.32], [5.816, 0.881, 10.634], [1.511, 1.588, 12.563], [7.227, 1.014, 12.957], [8.362, 9.251, 11.106], [6.244, 4.941, 6.754], [4.938, 7.596, 6.796], [1.471, 7.997, 8.442], [6.199, 8.6, 7.068], [1.042, 6.544, 5.917], [1.518, 5.007, 5.634], [0.704, 3.779, 6.353], [10.297, 4.644, 18.999], [6.32, 5.632, 17.969], [6.529, 6.18, 21.727], [10.029, 3.657, 21.537], [5.312, 0.747, 17.965], [8.278, 5.064, 22.019], [8.274, 8.944, 23.473], [8.307, -0.15, 19.928], [6.529, 3.655, 21.536], [9.345, 1.195, 15.018], [3.028, 6.179, 21.729], [2.359, 6.057, 12.504], [4.778, 5.065, 22.019], [1.277, -0.183, 22.005], [8.282, 6.505, 23.539], [9.883, 0.196, 17.871], [10.028, 0.936, 21.719], [1.328, 9.487, 19.643], [5.013, -0.187, 19.886], [1.247, 9.256, 16.622], [4.708, 4.626, 19.839], [4.776, 8.944, 23.477], [4.778, 6.504, 23.542], [5.227, 4.463, 15.22], [6.525, 8.908, 21.524], [4.776, 3.691, 23.488], [10.028, 6.182, 21.717], [4.776, 1.249, 23.534], [10.028, 8.911, 21.522], [6.529, 7.654, 23.11], [3.93, 6.066, 14.431], [3.498, 1.648, 18.555], [3.028, 8.905, 21.523], [6.648, 4.211, 19.317], [8.372, 1.339, 18.593], [1.04, 2.869, 19.023], [6.445, 2.262, 18.909], [1.277, 5.065, 22.018], [10.028, 7.652, 23.104], [1.279, 3.691, 23.49], [1.278, 1.248, 23.536], [1.644, 2.109, 16.288], [3.028, 7.654, 23.11], [3.027, 0.932, 21.718], [8.395, 4.994, 19.908], [4.317, 6.045, 17.821], [10.028, 2.398, 23.117], [6.528, 2.397, 23.116], [3.389, 4.24, 17.541], [9.551, 8.793, 19.07], [8.277, 3.69, 23.492], [5.64, 9.201, 17.667], [3.026, 3.655, 21.534], [0.22, 7.125, 19.164], [9.056, 3.151, 18.183], [4.776, -0.184, 22.004], [1.273, 6.504, 23.54], [6.528, 0.932, 21.721], [0.831, 7.241, 16.636], [2.893, 3.403, 19.392], [8.278, 1.249, 23.538], [2.152, 7.577, 19.769], [7.649, 3.308, 15.589], [0.112, 5.18, 17.12], [9.366, 8.134, 17.171], [1.276, 8.943, 23.476], [3.379, 3.008, 15.885], [8.278, -0.182, 22.004], [1.642, 5.195, 19.902], [4.358, 7.296, 19.536], [5.902, 8.544, 19.547], [3.028, 2.398, 23.114], [7.715, 7.915, 19.049], [7.139, 1.197, 15.097], [4.904, 1.542, 16.119], [6.98, 8.72, 11.985], [2.513, 7.105, 17.912], [1.572, 0.528, 17.906], [10.339, 3.677, 14.179], [0.71, 5.613, 13.821], [7.109, 7.633, 16.66], [7.759, 9.104, 15.129], [8.389, 7.625, 13.576], [9.799, 9.67, 15.652], [5.0, 2.248, 12.794], [2.731, 4.289, 14.618], [10.053, 3.039, 16.055], [9.917, 2.014, 12.806], [7.286, 0.628, 17.173], [4.932, 10.065, 12.7], [4.759, 8.183, 10.728], [7.431, 6.036, 15.058]]}, "notes_on_the_results": {"known_limit": "Where our DFT code holds a lanthanide's 4f shell in the core, it uses pslibrary's PAW files with an added f projector. That projector was set by agreement with VASP, so a repeat in VASP isn't wholly independent. "}, "run_times": ["melt and quench of 2 cells with the learned potential PET-MAD, 64 runs (164 atoms): 3,044 to 5,144 s each on 4 vCPUs (AMD EPYC).", "r²SCAN relaxation in our DFT code, 128 runs (164 atoms): 127 to 1,263 s each on 16 vCPUs (AMD EPYC, Intel Xeon).", "HSE06 single point in our DFT code, 4 runs (164 atoms): 567 to 900 s each on 16 vCPUs (AMD EPYC)."]}